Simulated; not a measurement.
{"formula": "GaF3", "space_group": "R-3c", "property": "the formation energy and the cohesive energy", "method": {"name": "the RPA on formation and cohesion, starting from the crystal as relaxed in r²SCAN", "program": "VASP 6.6.1", "as_run": ["VASP calculated the energy by the RPA, with exact exchange, on r²SCAN's orbitals, for the structure that r²SCAN relaxed, and moved no atom."], "by_quantity": ["formation energy, cohesive energy: RPA"], "in_general": "Exact exchange plus correlation in the random-phase approximation (RPA), on r²SCAN's orbitals, for the relaxed crystal, its elements and most free atoms, without vibrations. It takes metals and magnets. In our tests it missed 41 measured formation enthalpies by 0.05 eV per atom on average, and r²SCAN by 0.07. Twelve light insulators' cohesive energies were 0.1 to 0.4 eV per atom below the measurements in Goldzak et al. (2022). VASP gives the exchange and correlation energies. In a second check, our DFT code repeats them for the crystal and most elements, but no free atom. Our own scripts combine and extrapolate runs with several cutoffs, k-meshes, boxes and frozen cores.", "caveats": ["In our tests the RPA bound most nonmagnetic oxides and fluorides too weakly, usually by under 0.1 eV per atom, and at worst by about 0.2.", "The error is judged from the changes with the k-mesh and from tests against a second program. The cohesive energy's error also has an allowance for the free atoms, which is largest, and partly a guess, for an open d shell. Both errors leave out the RPA's own error.", "The RPA's orbitals, r²SCAN's and not PBEsol's, were chosen here partly because they matched measured energies and volumes slightly better, in tests that may have included this crystal."]}, "notes": ["VASP calculated the energy by the RPA, with exact exchange, on r²SCAN's orbitals, for the structure that r²SCAN relaxed, and moved no atom.", "The error is judged from the changes with the k-mesh and from tests against a second program. The cohesive energy's error also has an allowance for the free atoms, which is largest, and partly a guess, for an open d shell. Both errors leave out the RPA's own error. Between two forms of one formula the elements cancel, which usually leaves an error of 0.01 to 0.025 eV per atom. The calculations went as far as 54 k-points for GaF₃."], "structure": {"cell": {"a": 4.937, "c": 13.103}, "sites": [["Ga", "6b", 0, 0, 0], ["F", "18e", 0.3807, 0, 0.25]], "relaxed_in": "r²SCAN", "starting_structure": "a measured one from the Crystallography Open Database"}, "values": {"formation_energy_by_the_RPA_in_eV_per_atom": -2.81, "cohesive_energy_by_the_RPA_in_eV_per_atom": 4.04}, "notes_on_the_results": {"notes": ["Formation energy by the RPA: −2.81 ± 0.03 eV per atom, from α-Ga (space group Cmce) and F₂ molecules, whose energies were found beforehand. Solid Ga is as r²SCAN+rVV10 relaxed it.", "r²SCAN itself gives a formation energy of −2.903 eV per atom. In our tests the RPA bound most nonmagnetic oxides and fluorides too weakly, usually by under 0.1 eV per atom, and at worst by about 0.2.", "Cohesive energy by the RPA: 4.04 ± 0.05 eV per atom, from free atoms, without zero-point motion. For comparison, it gives 2.72 for α-Ga and 0.72 for F₂ molecules, in eV per atom.", "r²SCAN itself gives a cohesive energy of 4.27 eV per atom. On the same structure as the RPA, exact exchange alone gives 2.9 eV per atom."], "on_the_method": {"uncertainty_of_the_calculation": {"formation energy": "0.03 eV per atom", "cohesive energy": "0.05 eV per atom"}}}, "run_times": {"this_calculation": ["Choice of k-meshes: 1 s on 4 vCPUs (AMD EPYC).", "VASP, r²SCAN ground state, 4 runs (8 atoms): from 18 s (2×2×2 k-mesh) to 1.8 min (864 k-points) on 16 vCPUs, summing to 3.0 min.", "VASP, RPA@r²SCAN total energy with its ground state (8 atoms, 2×2×2 k-mesh, 540 eV cutoff, all bands, 360 eV response cutoff): 3.6 min on 32 vCPUs (AMD EPYC).", "VASP, EXX@r²SCAN energy with its ground state, 2 runs (8 atoms, 2×2×2 k-mesh): 13 to 19 s each on 16 vCPUs (AMD EPYC).", "VASP, RPA@r²SCAN total energy at reduced cutoffs with its ground state, 2 runs (8 atoms, 400 eV cutoff, bands to 220 eV, 150 eV response cutoff): 48 s (2×2×2 k-mesh) and 1.8 min (3×3×3 k-mesh) on 16 vCPUs.", "VASP, RPA@r²SCAN total energy at reduced cutoffs with its ground state (8 atoms, 54 k-points, 400 eV cutoff, bands to 220 eV, 150 eV response cutoff): 4.3 min on 32 vCPUs (AMD EPYC).", "Together these used 5.8 vCPU-hours."]}}